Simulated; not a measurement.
{"formula": "Ac2CdZrO6", "space_group": "P2_1/c", "property": "band gap", "method": {"name": "HSE06, without phonons or spin–orbit coupling, but for the values that name the coupling", "program": "dft", "known_error": "In our tests on crystals other than halides to which it gave 4 to 6 eV, HSE06 missed 14 measured band gaps by 0.4 eV on average, nearly always too narrow, and 28 edges of absorption by as much, either way."}, "notes": ["The change that spin–orbit coupling makes to the gap is from HSE06 made self-consistent with it.", "Coordinates of k are in the reciprocal axes of the conventional cell."], "structure": {"cell": {"a": 5.905, "b": 6.086, "c": 10.266, "beta": 124.9}, "sites": [["Cd", "2a", 0, 0, 0], ["Ac", "4e", 0.2361, 0.0496, 0.7483], ["Zr", "2d", 0.5, 0, 0.5], ["O", "4e", 0.1625, 0.1888, 0.4499], ["O", "4e", 0.2537, 0.716, 0.4407], ["O", "4e", 0.3664, 0.0412, 0.2629]], "relaxed_in": "r²SCAN", "starting_structure": "a calculated one from the Alexandria database"}, "values": {"band_gap_eV": 5.11, "gap_type": "indirect", "valence_top_at": "zone-boundary point k = (0.5, 0, 0)", "conduction_bottom_at": "Γ", "least_direct_gap_eV": 5.65, "least_direct_gap_at": "zone-boundary point k = (0.5, 0, 0)", "band_gap_with_spin_orbit_eV": 5.09, "least_direct_gap_with_spin_orbit_eV": 5.6}, "ground_state": {"method": "r²SCAN", "program": "dft", "energy_above_hull_meV_per_atom": 0, "band_gap_eV": 4.24, "band_gap_with_spin_orbit_eV": 4.23, "magnetic_order": "none"}, "run_times": {"this_property": ["HSE06 single point with band energies, 2 runs (20 atoms): 17 s (18 k-points, bands at 1 k-point) and 38 s (24 k-points, bands at 6 k-points) on 32 vCPUs (Intel Xeon).", "HSE06+SOC single point with band energies (20 atoms, 18 k-points, bands at 1 k-point): 16 min on 32 vCPUs (Intel Xeon).", "Together these used 8.9 vCPU-hours."]}}